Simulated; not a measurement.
{"formula": "NiMnAsO6", "space_group": "P-31c", "property": "relaxed structure and formation energy", "method": {"name": "r²SCAN+U (U = 2.4 eV on Ni and 1.7 eV on Mn)", "program": "dft", "known_error": "On oxides and halides with a U in our tests, it missed measured formation enthalpies by 0.03 eV per atom and volumes by 1% on average. Its competing phases and elements may have used any of our builds. Put on one zero, their energies agreed within 0.13 meV per atom in nine of ten, but about one magnetic run in fifty ended in another state."}, "notes": ["A learned potential took the relaxation's first steps, and DFT finished it. No distortion of lower symmetry was looked for, except any that an order of spins or orbitals brings, so the crystal may be unstable against one.", "The hull is built from a list of measured and predicted phases of these elements, in the same method. Most of those were relaxed by a learned potential and then loosely by DFT, which in a few left the potential's cell as it was.", "The energies of the metals with a U, and of O₂, F₂ and Cl₂, each have a shift that is fitted to measured formation enthalpies.", "The states at the Fermi level are averaged over about 0.1 eV.", "The formation energy is relative to Ni's fitted energy, Mn's fitted energy, black As (not its usual form) and O₂'s fitted energy.", "Our list of phases has no other structure of this formula, so none was compared.", "r²SCAN+U can choose the wrong magnetic order, or give one to a crystal that really has none."], "caution": "Some of these results are doubtful; see the notes after them.", "values": {"formation_energy_eV_per_atom": -1.393, "energy_above_hull_meV_per_atom": 84, "band_gap_eV": 0.0, "states_at_fermi_level_per_eV_per_atom": 0.38, "unenhanced_sommerfeld_coefficient_mJ_per_K2_per_mol_of_atoms": 0.89, "density_g_per_cm3": 5.46, "volume_Å3_per_atom": 9.61, "magnetic_order": "ferrimagnetic", "kind_of_order_is_decided_in_this_method": true, "net_moment_μB_per_formula_unit": 0.0, "dimensions_of_bonding": 3, "is_polar": false, "nearest_neighbours_Å": {"As–O": 1.82, "Mn–O": 1.88, "Ni–O": 2.06}, "neighbours": {"Ni": "6 O at 2.06 Å [NiO₆ octahedron]", "Mn": "6 O at 1.88 Å [MnO₆ octahedron, angles 81 to 94°]", "As": "6 O at 1.82 Å [AsO₆ octahedron, angles 84 to 93°]", "O": "1 As at 1.82 Å, 1 Mn at 1.88 Å and 1 Ni at 2.06 Å"}, "shortest_distances_of_other_pairs_Å": {"Ni–Mn": 3.52}, "lowest_mixture_of_other_formulas": [{"formula": "Ni3(AsO4)2", "space_group": "Cmce", "share_of_atoms": 0.361, "formation_energy_eV_per_atom": -1.414, "structure_is_from": "the Materials Project"}, {"formula": "MnO2", "space_group": "P4_2/mnm", "share_of_atoms": 0.333, "formation_energy_eV_per_atom": -1.836, "structure_is_from": "the Materials Project"}, {"formula": "NiAs2O6", "space_group": "P-31m", "share_of_atoms": 0.25, "formation_energy_eV_per_atom": -1.414, "structure_is_from": "the Materials Project"}, {"formula": "O2", "share_of_atoms": 0.056}], "energy_above_that_mixture_meV_per_atom": 84}, "structure": {"cell": {"a": 4.833, "c": 8.554}, "sites": [["Ni", "2b", 0, 0, 0], ["Mn", "2c", "1/3", "2/3", 0.25], ["As", "2d", "2/3", "1/3", 0.25], ["O", "12i", 0.0089, 0.3595, 0.6334]], "relaxed_in": "r²SCAN+U (U = 2.4 eV on Ni and 1.7 eV on Mn)", "before_relaxation": {"source": "a calculated one from the Alexandria database", "space_group": "P-31c", "cell": {"a": 4.928, "c": 8.688}, "sites": [["Ni", "2b", 0, 0, 0], ["Mn", "2c", "1/3", "2/3", 0.25], ["As", "2d", "2/3", "1/3", 0.25], ["O", "12i", 0.0097, 0.3603, 0.6334]]}}, "notes_on_the_results": {"notes": ["Through its 6 O, Ni shares corners with 6 Mn and 6 As. Through its 6 O, Mn shares edges with 3 As, and corners with 6 Ni. Through its 6 O, As shares edges with 3 Mn, and corners with 6 Ni.", "The Mn ions lie on a symmetry axis and, by a rough count from the net moment, may have their d level partly filled. Uniform strains that split it led to no clearly lower state, but no run started from a Jahn–Teller distortion that alternates from ion to ion. So r²SCAN+U could have missed a gap that needs such a distortion, or an order of the orbitals or charges.", "Occupations of the d shells' natural orbitals, out of 1 for each spin, with U = 1.7 eV on Mn and 2.4 eV on Ni: Ni, majority 1.00 × 3, 0.99 × 2 and minority 0.98 × 2, 0.95, 0.14 × 2; Mn, majority 0.98 × 2, 0.97, 0.49 × 2 and minority 0.34 × 2, 0.13 × 2, 0.12.", "The electrons with a U may settle in several states, and this is the lowest that a search found in this cell.", "The crystal comes out as a metal with its U, which suits insulators: a U favours moments, and an order of charges or orbitals that would open a gap can be missed."]}, "run_times": {"relaxation_and_ground_state": ["The learned potential PET-OMat, first guess at the structure, which DFT may not use (18 atoms): 11 s on 4 vCPUs (AMD EPYC).", "r²SCAN+U single point, 18 runs (18 atoms): from 12 s (48 k-points, spin-polarised, light settings) to 52 s (75 k-points, spin-polarised) on 4 vCPUs (AMD EPYC), summing to 7.2 min.", "r²SCAN+U single point, 17 runs (spin-polarised): from 8 s (18 atoms, 192 k-points, light settings) to 48 s (36 atoms, 96 k-points, light settings) on 16 vCPUs (AMD EPYC), summing to 6.1 min.", "r²SCAN+U search for the lowest filling of the orbitals, 2 runs (18 atoms, 18 k-points, spin-polarised, light settings): 12 to 36 s each on 4 vCPUs (AMD EPYC).", "r²SCAN+U relaxation, 3 runs (spin-polarised): from 21 s (18 atoms, 320 k-points, 6 steps) to 84 s (36 atoms, 128 k-points, 8 steps) on 16 vCPUs (AMD EPYC), summing to 2.1 min.", "r²SCAN+U single point with band energies, 2 runs (18 atoms, 600 k-points, spin-polarised): 18 s (bands at 9 k-points) and 38 s (bands at 168 k-points) on 16 vCPUs (AMD EPYC).", "Together these used 3.0 vCPU-hours."]}}